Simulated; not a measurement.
{"formula": "Cu2VBr6", "space_group": "C2/c", "property": "plasma frequency and Fermi velocity", "method": {"name": "r²SCAN+U+rVV10 (U = 1 eV on V)", "program": "The DFT code and BoltzTraP2 26.3.1", "known_error": "In our tests on 28 metals, its plasma frequencies missed the measured ones by 13% in the median and were mostly too high, most of all in the magnets Fe and FeSn, at 1.7 and 2.6 times the measured."}, "notes": ["BoltzTraP2 interpolated the bands from 330 irreducible k-points. The sums over the Fermi surface are at 300 K, without spin–orbit coupling. The plasma frequency is Drude's, unscreened. All electrons are taken to have one mean free path λ, which isn't calculated. Correlations that make electrons heavier are left out.", "These figures depend on the U, and this method can leave a real Mott insulator metallic.", "These are the figures of the magnetic order that is given, and can change much with that order.", "The remaining notes are on the crystal's structure and ground state.", "r²SCAN binds monovalent Cu in halides too weakly against divalent Cu and the metal, by 0.3 to 0.5 eV for each Cu atom in our tests against measurement. So it makes the real CuCl, CuBr and CuI unstable, and halides with less Cu too stable.", "r²SCAN+U+rVV10 can choose the wrong magnetic order, or give one to a crystal that really has none."], "caution": "Some of these results are doubtful; see the notes after them.", "structure": {"cell": {"a": 12.655, "b": 12.115, "c": 6.35, "beta": 104.09}, "sites": [["Cu", "8f", 0.0747, 0.0942, 0.1377], ["V", "4e", 0, 0.4171, 0.25], ["Br", "8f", 0.1202, 0.4336, 0.6266], ["Br", "8f", 0.1274, 0.2797, 0.1371], ["Br", "8f", 0.1161, 0.0893, 0.5733]], "relaxed_in": "r²SCAN+U+rVV10 (U = 1 eV on V)", "starting_structure": "a calculated one from the Alexandria database"}, "values": {"plasma_frequency_eV": 0.27, "rms_fermi_velocity_1e5_m_per_s": 0.84, "resistivity_times_mean_free_path_1e-16_ohm_m2": 626, "lowest_plasma_frequency_eV": 0.2, "highest_plasma_frequency_eV": 0.31, "resistivity_times_mean_free_path_along_best_axis_1e-16_ohm_m2": 497, "resistivity_times_mean_free_path_along_worst_axis_1e-16_ohm_m2": null, "spin_polarisation_of_current_percent": 100}, "ground_state": {"method": "r²SCAN+U+rVV10", "program": "dft", "energy_above_hull_meV_per_atom": 54, "magnetic_order": "ferrimagnetic", "kind_of_order_is_decided_in_this_method": false}, "notes_on_the_results": {"notes": ["The plasma frequency is 0.31 eV along b, 0.28 at 7° from the normal to the ab plane and 0.20 at 7° from a, with a root mean square of 0.27.", "The resistivity times λ is 497 × 10⁻¹⁶ Ω m² along b, 550 at 3° from the normal to the ab plane and 1000 at 3° from a, with a harmonic mean of 626. A product of over 999 isn't given as a value, since it is only rough, and the k-mesh's noise can make it far too low.", "The mean plasma frequency is 0.27 eV for the majority spin and 0.00 eV for the minority spin, which add in squares. In these sums the two spins have 0.10 and 0.00 states per eV and atom. With one relaxation time, the current's spin polarisation is 100%, in favour of the majority spin.", "In this method it has few carriers, whose number rests on a slight overlap of the bands, so these figures are only rough.", "The remaining notes are on the crystal's structure and ground state.", "The crystal's relaxation moved far from the starting structure.", "The magnetic order is undecided, since the lowest states are too close to rank with confidence.", "The gap depends on the order: in r²SCAN+U+rVV10 and on the same k-points, another state, with opposed spins and no net moment, has a gap of 0.23 eV.", "The crystal comes out as a metal with its U, which suits insulators: a U favours moments, and an order of charges or orbitals that would open a gap can be missed."]}, "run_times": {"this_property": ["r²SCAN+U+rVV10 single point with band energies, 5 runs (18 atoms, 224 k-points, spin-polarised): from 51 s to 3.0 min (both of those: bands at 320 k-points) on 16 vCPUs, summing to 9.1 min.", "BoltzTraP2, band interpolation and Boltzmann transport, 3 runs (18 atoms): from 3 s (6 bands, 47 irreducible k-points) to 3 s (7 bands, 330 irreducible k-points) on 4 vCPUs (AMD EPYC), summing to 9 s.", "Together these used 2.4 vCPU-hours."]}}